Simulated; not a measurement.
{"material": "amorphous Si₇₀Al₂₂Zr₈ oxynitride with 44% N", "family": "silicate glasses and oxynitrides", "design": {"base": "Si", "second": "Zr", "second_percent": 8, "third": "Al", "third_percent": 22, "fourth": null, "fourth_percent": 0, "nitrogen": 44}, "nominal_atomic_percent": {"Al": 8.63, "N": 26.74, "O": 34.03, "Si": 27.46, "Zr": 3.14}, "method": "One cell of this glass, which learned potentials quenched from the melt and DFT then relaxed. One cell's values scatter about the glass's. Springs kept the hot anions from pairing. So fast a quench leaves more disorder than a real glass has, and the composition may really crystallise or unmix. VASP then calculated the cells in r²SCAN+rVV10 at one k-point, without spin. A learned potential proposes how the ions follow a strain or a field, and directions in which it slides are pinned. That can leave one cell's modulus a fifth too high. The moduli are Voigt's averages, an upper bound. Neighbours are counted within 1.32 times the cation's usual distance to its three nearest anions, and their means are over the cations. The mean bond length averages each kind of bond's median. The formation energy is from the elements' crystals and molecules, with no correction. The electrons' responses are plain r²SCAN's. The spectrum is of independent electrons on a finer mesh, with the empty bands raised by HSE06's shift. Tauc's line is fitted where α is 30,000 to 200,000 per cm, and no gap is given where it ends well below the cells' lowest transitions. The index is at 633 nm, from ε∞ in a finite field, with that spectrum's dispersion.", "check_against_measurements": {"summary": "Against measurements on dense films and bulk glasses of oxides and oxynitrides, this method's mean error, and its root-mean-square error in a change, were: density 1% low and 5% (45 cases); Young's modulus 18% low and 21% (29 cases); index 1% high and 3% (34 cases); dielectric constant κ 3% low and 37% (76 cases); Tauc gap 13% low and 23% (31 cases, and 1 with no value). Over amorphous materials of all sorts, they were 1% high and 2% for 50 bond lengths, and 1% high and 13% for 53 coordination numbers. No formation energy or thermal conductivity was compared.", "properties": {"density": {"bar": "met", "least_change_taken_as_resolved": "12%"}, "Young's modulus": {"bar": "missed, with an error in a change of 21% (23% among films), against a bar of 11% and 64% for predicting no change", "least_change_taken_as_resolved": "26%"}, "refractive index": {"bar": "missed, with an error in a change of 4.1% among films, against a bar of 3.5% and 19% for predicting no change", "least_change_taken_as_resolved": "7%"}, "dielectric constant κ": {"bar": "missed, with an error in a change of 37% (45% among films), against a bar of 15% and 90% for predicting no change", "least_change_taken_as_resolved": "45%"}, "Tauc gap": {"bar": "missed, with an error in a change of 23%, against a bar of 9% and 39% for predicting no change", "least_change_taken_as_resolved": "26%"}, "mean bond length": {"bar": "missed, with an error in a change of 2.7% among films, against a bar of 2% and 22% for predicting no change", "least_change_taken_as_resolved": "4%"}, "mean coordination number": {"bar": "missed, with an error in a change of 13% (15% among films), against a bar of 10% and 69% for predicting no change", "least_change_taken_as_resolved": "17%"}}}, "atoms_in_the_cell": {"Al": 9, "N": 27, "O": 35, "Si": 28, "Zr": 3}, "density_g_per_cm3": 3.079, "youngs_modulus_gpa": 144.169, "mean_coordination": 4.1, "mean_bond_length_angstrom": 1.753, "formation_energy_ev_per_atom": -2.111, "static_dielectric_constant": 8.783, "refractive_index": 1.847, "tauc_gap_ev": 4.547, "bulk_modulus_gpa": 106.632, "shear_modulus_gpa": 56.552, "electronic_dielectric_constant": 3.325, "hse06_gap_between_levels_at_gamma_ev": 3.663, "failures": [], "structure_from_the_learned_potential": {"cubic_cell_side_angstrom": 10.663, "positions_angstrom": {"Al": [[6.158, 5.153, 4.656], [7.002, 10.532, 8.409], [0.477, 3.911, 7.943], [0.129, 8.158, 4.728], [2.816, 4.13, 4.902], [9.004, 1.794, 9.013], [4.938, 7.702, 3.456], [8.841, 5.342, 6.279], [0.04, 8.246, 2.006]], "N": [[7.753, 9.334, 9.607], [6.245, 0.856, 3.859], [7.171, 1.622, 8.701], [1.36, 7.085, 1.504], [2.547, 0.802, 3.21], [6.3, 10.245, 6.707], [4.681, 8.284, 5.118], [5.268, 4.982, 0.794], [10.531, 4.247, 1.353], [3.607, 7.326, 10.371], [3.908, 8.471, 7.449], [0.969, 5.656, 7.848], [1.171, 4.51, 5.543], [6.915, 2.61, 1.587], [6.136, 4.164, 8.175], [9.067, 1.043, 10.626], [0.276, 1.635, 5.345], [1.778, 7.397, 5.543], [4.211, 2.887, 2.287], [9.92, 7.338, 3.352], [7.982, 4.523, 10.345], [9.964, 6.803, 6.043], [3.172, 9.18, 1.89], [0.134, 5.791, 10.246], [1.462, 2.946, 3.214], [4.307, 2.003, 8.211], [7.789, 10.549, 1.73]], "O": [[8.293, 5.762, 7.898], [9.745, 3.816, 4.027], [2.87, 2.262, 5.493], [9.542, 1.939, 2.378], [7.568, 8.901, 4.02], [10.029, 9.57, 5.882], [1.716, 2.636, 7.949], [9.682, 3.747, 6.673], [6.11, 2.246, 6.263], [6.339, 6.619, 9.621], [10.002, 9.141, 0.704], [4.727, 0.561, 0.749], [3.967, 6.773, 2.244], [5.475, 8.876, 0.089], [6.044, 3.562, 4.016], [0.841, 9.295, 3.284], [2.201, 1.894, 0.618], [1.58, 8.014, 8.918], [7.829, 5.064, 2.181], [6.055, 6.453, 3.519], [6.787, 7.798, 7.106], [7.835, 5.512, 4.947], [3.732, 4.942, 3.732], [10.031, 3.352, 9.264], [2.619, 9.73, 4.969], [8.337, 0.953, 5.505], [3.1, 9.951, 9.56], [9.819, 7.757, 8.685], [3.64, 4.098, 6.672], [4.127, 5.587, 8.714], [5.332, 5.726, 6.098], [9.728, 0.818, 7.714], [2.561, 4.768, 1.188], [7.596, 7.628, 1.125], [5.569, 9.255, 2.585]], "Si": [[1.701, 1.652, 4.409], [4.711, 9.705, 1.257], [1.061, 5.496, 1.021], [10.566, 3.38, 5.327], [6.693, 0.887, 5.563], [0.913, 6.113, 6.222], [2.678, 2.164, 2.153], [2.374, 9.825, 3.323], [3.117, 2.598, 7.171], [3.983, 4.702, 2.091], [8.754, 10.06, 0.306], [2.922, 7.573, 1.289], [5.52, 8.666, 6.556], [6.889, 8.116, 10.467], [10.454, 3.229, 2.676], [9.783, 0.546, 6.117], [9.723, 4.482, 10.502], [0.467, 6.839, 8.95], [8.274, 1.517, 1.416], [4.73, 6.048, 10.174], [7.258, 5.188, 8.96], [3.13, 8.378, 5.833], [4.846, 5.001, 7.394], [5.997, 2.46, 7.891], [3.135, 8.397, 9.002], [6.945, 4.301, 1.105], [6.968, 10.074, 3.128], [5.809, 2.388, 2.962]], "Zr": [[8.047, 6.864, 3.052], [8.801, 8.134, 7.107], [3.47, 1.121, 9.982]]}}, "structure_relaxed_by_dft": {"cubic_cell_side_angstrom": 10.652, "positions_angstrom": {"Al": [[6.134, 5.152, 4.655], [6.999, 10.521, 8.396], [0.485, 3.908, 7.952], [0.128, 8.149, 4.728], [2.817, 4.105, 4.891], [9.008, 1.788, 9.0], [4.938, 7.701, 3.444], [8.826, 5.34, 6.279], [0.032, 8.235, 2.009]], "N": [[7.761, 9.328, 9.593], [6.234, 0.855, 3.846], [7.179, 1.624, 8.686], [1.353, 7.07, 1.521], [2.545, 0.796, 3.189], [6.296, 10.24, 6.691], [4.668, 8.285, 5.108], [5.262, 4.977, 0.798], [10.518, 4.238, 1.356], [3.608, 7.322, 10.366], [3.908, 8.465, 7.446], [0.964, 5.656, 7.846], [1.178, 4.507, 5.533], [6.911, 2.603, 1.581], [6.123, 4.164, 8.163], [9.065, 1.042, 10.618], [0.275, 1.63, 5.338], [1.775, 7.401, 5.54], [4.206, 2.888, 2.286], [9.903, 7.324, 3.352], [7.967, 4.519, 10.332], [9.959, 6.795, 6.035], [3.168, 9.167, 1.882], [0.12, 5.797, 10.247], [1.459, 2.944, 3.224], [4.313, 1.985, 8.203], [7.788, 10.531, 1.73]], "O": [[8.293, 5.761, 7.898], [9.724, 3.805, 4.032], [2.874, 2.233, 5.492], [9.535, 1.924, 2.39], [7.538, 8.887, 4.031], [10.028, 9.555, 5.864], [1.719, 2.636, 7.943], [9.679, 3.755, 6.674], [6.108, 2.252, 6.25], [6.331, 6.61, 9.607], [10.0, 9.129, 0.701], [4.714, 0.575, 0.766], [3.956, 6.756, 2.247], [5.476, 8.884, 0.055], [6.055, 3.566, 4.003], [0.848, 9.264, 3.288], [2.182, 1.915, 0.615], [1.577, 8.011, 8.91], [7.839, 5.054, 2.174], [6.039, 6.436, 3.5], [6.78, 7.796, 7.109], [7.806, 5.525, 4.961], [3.747, 4.93, 3.742], [10.017, 3.352, 9.256], [2.611, 9.748, 4.979], [8.329, 0.951, 5.491], [3.108, 9.937, 9.575], [9.804, 7.762, 8.668], [3.639, 4.082, 6.662], [4.113, 5.578, 8.71], [5.309, 5.739, 6.091], [9.717, 0.801, 7.705], [2.555, 4.764, 1.19], [7.585, 7.62, 1.116], [5.567, 9.23, 2.559]], "Si": [[1.705, 1.627, 4.406], [4.701, 9.691, 1.234], [1.054, 5.489, 1.024], [10.563, 3.38, 5.327], [6.683, 0.889, 5.548], [0.919, 6.105, 6.217], [2.671, 2.171, 2.147], [2.378, 9.812, 3.318], [3.123, 2.58, 7.164], [3.982, 4.716, 2.094], [8.751, 10.047, 0.302], [2.911, 7.558, 1.288], [5.512, 8.663, 6.542], [6.891, 8.112, 10.44], [10.44, 3.221, 2.682], [9.776, 0.542, 6.104], [9.705, 4.481, 10.495], [0.461, 6.838, 8.945], [8.27, 1.511, 1.42], [4.724, 6.043, 10.167], [7.248, 5.18, 8.948], [3.124, 8.383, 5.833], [4.833, 4.999, 7.384], [5.996, 2.456, 7.881], [3.135, 8.388, 8.999], [6.939, 4.294, 1.105], [6.955, 10.059, 3.118], [5.802, 2.389, 2.954]], "Zr": [[8.034, 6.854, 3.051], [8.798, 8.129, 7.084], [3.459, 1.131, 9.981]]}}, "run_times": ["melt and quench on the learned potential PET-MAD-S 1.6, 6 runs (97 to 102 atoms): 6,379 to 10,270 s each on 4 vCPUs (AMD EPYC).", "r²SCAN+rVV10 relaxation in VASP, 6 runs (97 to 102 atoms): 169 to 413 s each on 16 vCPUs (AMD EPYC, Intel Xeon).", "r²SCAN response to a field in VASP, 4 runs (97 to 102 atoms): 511 to 1,493 s each on 16 vCPUs (AMD EPYC, Intel Xeon).", "r²SCAN+rVV10 force constants in VASP, 4 runs (97 to 102 atoms): 374 to 565 s each on 16 vCPUs (AMD EPYC, Intel Xeon).", "r²SCAN+rVV10 elastic constants in VASP, 6 runs (97 to 102 atoms): 495 to 882 s each on 16 vCPUs (AMD EPYC, Intel Xeon).", "HSE06 levels in VASP, 4 runs (97 to 102 atoms): 84 to 143 s each on 16 vCPUs (AMD EPYC, Intel Xeon).", "r²SCAN optical spectrum in VASP, 4 runs (97 to 102 atoms): 394 to 626 s each on 16 vCPUs (AMD EPYC, Intel Xeon)."]}